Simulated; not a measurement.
{"material": "amorphous Si₁O₀.₈N₀.₈ on 3C-SiC", "family": "amorphous insulators on silicon, germanium and other cubic channels", "design": {"channel": "3C-SiC", "host": "Si", "guest": null, "share": 0.2, "nitrogen": 0.5}, "what": "one periodic stack of amorphous Si₁O₀.₈N₀.₈ and 3C-SiC(001), with two interfaces", "formula": "C60N40O40Si110", "method": "A stack is periodic, with two abrupt interfaces on 3C-SiC(001), and has no native oxide, interlayer, hydrogen or fixed charge. Both of the channel's faces end in Si. The insulator has just enough extra anions to take the electrons of the faces' cut bonds. The insulator was melted and quenched between the faces by the learned potential PET-MAD, with every mass set to 25 u, under restraints that keep the channel whole, its back bonds free of anions, the anions apart and the film unpolarised. Then r²SCAN relaxed it for up to about eight steps at one k-point, with the channel's inner planes held, and lined up the two sides by the potentials at their atoms. The insulator's edges are medians over 5 cells of the glass alone, which PET-MAD quenched and r²SCAN relaxed. They are from PBE0 with 1/ε∞ of exact exchange, in one snapshot of PET-MAD's zero-point and 300 K vibrations. The channel's edges are HSE06's at r²SCAN's lattice, with the valence edge raised as spin–orbit coupling raises r²SCAN's. The code is our DFT code, but for the channel's lattice and spin–orbit shift and the glass's ε∞, which are VASP's.", "check_against_measurements": {"summary": "This method failed its check, against internal photoemission from one group on 12 channels and photoemission from seven groups on silicon. Between channels, a change in the insulator's conduction edge over the channel's valence edge was 0.68 eV off (root mean square), where 0.5 was allowed and predicting no change gives 0.70. A change of insulator was 0.69 eV off for electrons, against 0.64, and 0.87 for holes, against 0.92. Without silica, both were about twice as far off as predicting no change. Against internal photoemission, the conduction edges of insulators other than silica lay 0.5 eV too low on silicon, on average, and 0.5 eV too high on germanium. Barriers for holes were 0.7 eV too high on average, and Al₂O₃'s and HfO₂'s on silicon 0.9 to 2.3 eV too high. Nine of the alloy channels weren't compared, SiGe among them. The channel's gap, which the barrier for electrons subtracts, is unchecked, as are the density, the permittivity and the bonds.", "properties": {}}, "caveats": ["The potential feels no long-range field, and it sets where the ions near the interface end up, and so the interface's dipole. Melting eight pairs again in r²SCAN moved their mean barriers by up to 0.7 eV, and the standard errors leave that out.", "A stack has a gap if r²SCAN gives it over 0.3 eV at its one k-point. The others are averaged in, and the mean is unsound if they are the majority.", "By our own rule, a cell is partly crystallised if its cations' strongest Bragg peak is over half a perfect crystal's. Glassy ones have 0.15 to 0.4 of it, and some lie between.", "The hybrid's gaps of these glasses can miss those of real films by about 2 eV either way. Silica's is 9.9 eV against a measured 8.9 (Afanas'ev and Stesmans, 2000)."], "against_photoemission": "This very pair wasn't compared. In the check's SiO₂ on 3C-SiC, the insulator's conduction edge over the channel's valence edge is within 0.1 eV of one group's measured value, and the barrier for holes is 1.09 eV above what follows from that group's gap of the insulator. Nitrogen moves the valence edge, and this design may miss by another amount.", "this_stack": {"electron_barrier_ev": 3.1, "hole_barrier_ev": 1.106, "r2scan_gap_at_one_k_point_ev": 0.066}, "mean_of_all_stacks": {"electron_barrier_ev": 3.466, "hole_barrier_ev": 0.74, "percent_with_a_gap": 80.0}, "partly_crystallised": false, "strongest_bragg_peak_of_the_cations": 0.199, "mean_atom_of_the_channel_faces": {"bonds_to_insulator_anions": 1.9, "bonds_to_insulator_cations": 0.1, "bonds_along_the_face": 0.1, "share_with_under_four_bonds": 0.0}, "largest_force_left_ev_angstrom": 0.112, "quench_ps": 14.1, "structure_from_learned_potential": {"lattice_angstrom": [[8.708, 4.354, 0.0], [-4.354, 8.708, 0.0], [0.0, 0.0, 30.199]], "sites_fractional": [["Si", 0.9936, 0.0035, 0.4326], ["Si", 0.2927, 0.0943, 0.4335], ["Si", 0.2314, 0.4157, 0.4387], ["Si", 0.5171, 0.507, 0.4289], ["Si", 0.4062, 0.8058, 0.4292], ["Si", 0.7014, 0.8964, 0.4298], ["Si", 0.58, 0.1912, 0.432], ["Si", 0.8707, 0.2841, 0.4363], ["Si", 0.7454, 0.591, 0.4293], ["Si", 0.1106, 0.7115, 0.4334], ["C", 0.248, 0.2544, 0.4004], ["C", 0.348, 0.9538, 0.3942], ["C", 0.4482, 0.6537, 0.3937], ["C", 0.5428, 0.3446, 0.395], ["C", 0.6455, 0.0483, 0.3952], ["C", 0.7459, 0.7491, 0.3928], ["C", 0.8468, 0.4468, 0.4003], ["C", 0.9431, 0.1516, 0.3964], ["C", 0.0433, 0.8513, 0.3964], ["C", 0.1513, 0.5518, 0.3994], ["Si", 0.0971, 0.2035, 0.3624], ["Si", 0.1972, 0.9002, 0.3603], ["Si", 0.2983, 0.6004, 0.3605], ["Si", 0.3951, 0.2994, 0.3605], ["Si", 0.4979, 0.0002, 0.3595], ["Si", 0.5971, 0.7013, 0.3584], ["Si", 0.6975, 0.396, 0.3608], ["Si", 0.7965, 0.0993, 0.3602], ["Si", 0.898, 0.7978, 0.36], ["Si", 0.9988, 0.499, 0.3634], ["C", 0.15, 0.05, 0.3244], ["C", 0.45, 0.15, 0.3244], ["C", 0.35, 0.45, 0.3244], ["C", 0.65, 0.55, 0.3244], ["C", 0.55, 0.85, 0.3244], ["C", 0.85, 0.95, 0.3244], ["C", 0.75, 0.25, 0.3244], ["C", 0.05, 0.35, 0.3244], ["C", 0.95, 0.65, 0.3244], ["C", 0.25, 0.75, 0.3244], ["Si", 0.0, 0.0, 0.2884], ["Si", 0.3, 0.1, 0.2884], ["Si", 0.2, 0.4, 0.2884], ["Si", 0.5, 0.5, 0.2884], ["Si", 0.4, 0.8, 0.2884], ["Si", 0.7, 0.9, 0.2884], ["Si", 0.6, 0.2, 0.2884], ["Si", 0.9, 0.3, 0.2884], ["Si", 0.8, 0.6, 0.2884], ["Si", 0.1, 0.7, 0.2884], ["C", 0.25, 0.25, 0.2523], ["C", 0.35, 0.95, 0.2523], ["C", 0.45, 0.65, 0.2523], ["C", 0.55, 0.35, 0.2523], ["C", 0.65, 0.05, 0.2523], ["C", 0.75, 0.75, 0.2523], ["C", 0.85, 0.45, 0.2523], ["C", 0.95, 0.15, 0.2523], ["C", 0.05, 0.85, 0.2523], ["C", 0.15, 0.55, 0.2523], ["Si", 0.1, 0.2, 0.2163], ["Si", 0.2, 0.9, 0.2163], ["Si", 0.3, 0.6, 0.2163], ["Si", 0.4, 0.3, 0.2163], ["Si", 0.5, 1.0, 0.2163], ["Si", 0.6, 0.7, 0.2163], ["Si", 0.7, 0.4, 0.2163], ["Si", 0.8, 0.1, 0.2163], ["Si", 0.9, 0.8, 0.2163], ["Si", 1.0, 0.5, 0.2163], ["C", 0.15, 0.05, 0.1802], ["C", 0.45, 0.15, 0.1802], ["C", 0.35, 0.45, 0.1802], ["C", 0.65, 0.55, 0.1802], ["C", 0.55, 0.85, 0.1802], ["C", 0.85, 0.95, 0.1802], ["C", 0.75, 0.25, 0.1802], ["C", 0.05, 0.35, 0.1802], ["C", 0.95, 0.65, 0.1802], ["C", 0.25, 0.75, 0.1802], ["Si", 0.0, 0.0, 0.1442], ["Si", 0.3, 0.1, 0.1442], ["Si", 0.2, 0.4, 0.1442], ["Si", 0.5, 0.5, 0.1442], ["Si", 0.4, 0.8, 0.1442], ["Si", 0.7, 0.9, 0.1442], ["Si", 0.6, 0.2, 0.1442], ["Si", 0.9, 0.3, 0.1442], ["Si", 0.8, 0.6, 0.1442], ["Si", 0.1, 0.7, 0.1442], ["C", 0.25, 0.25, 0.1081], ["C", 0.35, 0.95, 0.1081], ["C", 0.45, 0.65, 0.1081], ["C", 0.55, 0.35, 0.1081], ["C", 0.65, 0.05, 0.1081], ["C", 0.75, 0.75, 0.1081], ["C", 0.85, 0.45, 0.1081], ["C", 0.95, 0.15, 0.1081], ["C", 0.05, 0.85, 0.1081], ["C", 0.15, 0.55, 0.1081], ["Si", 0.1013, 0.2009, 0.0725], ["Si", 0.2014, 0.9007, 0.073], ["Si", 0.3005, 0.6015, 0.072], ["Si", 0.4005, 0.2985, 0.0716], ["Si", 0.5006, 0.9982, 0.0717], ["Si", 0.6002, 0.6981, 0.0705], ["Si", 0.7, 0.3993, 0.0709], ["Si", 0.7997, 0.1002, 0.0716], ["Si", 0.8995, 0.7995, 0.0717], ["Si", 0.9996, 0.5017, 0.0726], ["C", 0.1545, 0.0507, 0.0368], ["C", 0.4515, 0.1472, 0.0343], ["C", 0.3518, 0.4492, 0.0353], ["C", 0.6522, 0.5457, 0.0318], ["C", 0.5493, 0.8494, 0.0338], ["C", 0.8522, 0.9511, 0.0351], ["C", 0.7499, 0.2498, 0.0338], ["C", 0.0513, 0.3534, 0.0367], ["C", 0.9478, 0.6474, 0.0349], ["C", 0.2505, 0.7543, 0.0364], ["Si", 0.0056, 0.001, 0.0013], ["Si", 0.3023, 0.0942, 0.9997], ["Si", 0.1964, 0.4112, 0.0014], ["Si", 0.4988, 0.5004, 0.9974], ["Si", 0.3975, 0.8033, 0.9982], ["Si", 0.7041, 0.8967, 0.9993], ["Si", 0.6011, 0.1943, 0.9973], ["Si", 0.9045, 0.3, 0.0004], ["Si", 0.8048, 0.5956, 0.9952], ["Si", 0.0978, 0.7052, 0.0022], ["O", 0.7923, 0.3192, 0.8111], ["O", 0.8003, 0.8076, 0.6875], ["O", 0.6481, 0.0808, 0.5192], ["Si", 0.803, 0.4677, 0.686], ["Si", 0.8117, 0.4804, 0.8259], ["Si", 0.4398, 0.0992, 0.8602], ["N", 0.5241, 0.8157, 0.6811], ["N", 0.2927, 0.2006, 0.7233], ["Si", 0.1103, 0.1974, 0.9322], ["O", 0.768, 0.6791, 0.4741], ["N", 0.5585, 0.2562, 0.7388], ["N", 0.6837, 0.8758, 0.8225], ["Si", 0.1524, 0.8021, 0.602], ["Si", 0.1167, 0.2327, 0.7318], ["N", 0.1574, 0.6473, 0.7595], ["N", 0.3391, 0.4747, 0.9077], ["N", 0.3882, 0.4657, 0.4649], ["Si", 0.3291, 0.9002, 0.8107], ["O", 0.6592, 0.721, 0.75], ["N", 0.3329, 0.95, 0.9642], ["N", 0.893, 0.574, 0.7211], ["O", 0.2316, 0.7516, 0.9111], ["N", 0.9808, 0.1599, 0.9727], ["N", 0.3006, 0.6545, 0.5355], ["Si", 0.2846, 0.2321, 0.575], ["O", 0.0535, 0.127, 0.695], ["O", 0.0423, 0.2184, 0.7794], ["Si", 0.9188, 0.0564, 0.8884], ["Si", 0.0865, 0.8116, 0.7594], ["Si", 0.963, 0.547, 0.599], ["O", 0.0932, 0.3958, 0.7236], ["O", 0.1439, 0.0454, 0.456], ["N", 0.4276, 0.5523, 0.736], ["Si", 0.3967, 0.3211, 0.9291], ["N", 0.2553, 0.249, 0.9659], ["N", 0.0352, 0.6995, 0.4854], ["Si", 0.3054, 0.4888, 0.5174], ["Si", 0.8213, 0.7283, 0.7342], ["Si", 0.888, 0.1868, 0.7982], ["N", 0.9092, 0.0509, 0.8329], ["O", 0.415, 0.1435, 0.5585], ["N", 0.8407, 0.9653, 0.4614], ["Si", 0.3606, 0.2021, 0.6674], ["Si", 0.915, 0.376, 0.9097], ["Si", 0.7122, 0.7532, 0.5761], ["N", 0.2808, 0.4516, 0.8145], ["N", 0.1829, 0.9191, 0.7866], ["N", 0.4405, 0.1266, 0.4656], ["O", 0.5811, 0.7659, 0.8836], ["O", 0.711, 0.8787, 0.6137], ["N", 0.5336, 0.3403, 0.9649], ["N", 0.1605, 0.4236, 0.4905], ["O", 0.2601, 0.9395, 0.6865], ["Si", 0.6628, 0.9189, 0.8788], ["Si", 0.2521, 0.3889, 0.8646], ["O", 0.0138, 0.4131, 0.5665], ["O", 0.5542, 0.8481, 0.4524], ["Si", 0.5904, 0.7261, 0.8292], ["N", 0.134, 0.8755, 0.5477], ["N", 0.7941, 0.0878, 0.7618], ["O", 0.9669, 0.2525, 0.4796], ["O", 0.7506, 0.8466, 0.5324], ["Si", 0.821, 0.9429, 0.7971], ["Si", 0.4198, 0.1747, 0.7603], ["N", 0.5807, 0.0655, 0.8857], ["Si", 0.885, 0.6406, 0.5104], ["Si", 0.0318, 0.5253, 0.7527], ["Si", 0.0088, 0.3794, 0.5139], ["Si", 0.7917, 0.9956, 0.5168], ["N", 0.4159, 0.7386, 0.8066], ["N", 0.5642, 0.675, 0.573], ["O", 0.6744, 0.577, 0.8205], ["O", 0.7529, 0.7481, 0.9739], ["O", 0.8161, 0.9344, 0.9048], ["Si", 0.6804, 0.8971, 0.6659], ["Si", 0.3171, 0.5914, 0.7824], ["O", 0.6915, 0.0577, 0.6813], ["O", 0.9117, 0.0597, 0.5469], ["N", 0.0896, 0.3392, 0.897], ["O", 0.0434, 0.8519, 0.7077], ["N", 0.6355, 0.5225, 0.6892], ["Si", 0.4829, 0.0537, 0.5195], ["N", 0.8656, 0.4364, 0.9638], ["N", 0.8527, 0.644, 0.5659], ["O", 0.3254, 0.3851, 0.5587], ["O", 0.8715, 0.4724, 0.6375], ["O", 0.2514, 0.2251, 0.6278], ["N", 0.0702, 0.9563, 0.6217], ["O", 0.6543, 0.0451, 0.9754], ["O", 0.8441, 0.4878, 0.8784], ["Si", 0.185, 0.7618, 0.5098], ["N", 0.4347, 0.6508, 0.969], ["O", 0.3289, 0.9535, 0.8674], ["N", 0.0906, 0.6498, 0.613], ["N", 0.3309, 0.8217, 0.6098], ["O", 0.7174, 0.2516, 0.4557], ["Si", 0.7133, 0.1709, 0.7205], ["O", 0.435, 0.897, 0.5289], ["Si", 0.0613, 0.0217, 0.5682], ["Si", 0.2372, 0.9202, 0.9147], ["Si", 0.5506, 0.6654, 0.7127], ["O", 0.4455, 0.0651, 0.6521], ["O", 0.8617, 0.2157, 0.8999], ["Si", 0.3899, 0.9022, 0.656], ["O", 0.1463, 0.1621, 0.5544], ["O", 0.0496, 0.8514, 0.9764], ["O", 0.7977, 0.304, 0.7014], ["O", 0.8834, 0.4766, 0.4969], ["O", 0.4459, 0.3439, 0.6658], ["N", 0.4197, 0.0663, 0.8025], ["N", 0.9111, 0.8091, 0.7747], ["Si", 0.5119, 0.4141, 0.7099], ["Si", 0.292, 0.6144, 0.9364], ["N", 0.3556, 0.2398, 0.8798], ["Si", 0.0978, 0.9744, 0.677], ["Si", 0.4217, 0.7581, 0.564], ["N", 0.2597, 0.7747, 0.4576], ["N", 0.1, 0.0367, 0.9073], ["O", 0.9569, 0.5117, 0.8014], ["N", 0.1572, 0.5629, 0.9711]]}, "structure_after_r2scan": {"lattice_angstrom": [[8.708, 4.354, 0.0], [-4.354, 8.708, 0.0], [0.0, 0.0, 30.199]], "sites_fractional": [["Si", 0.9973, 0.0027, 0.4322], ["Si", 0.2954, 0.0946, 0.434], ["Si", 0.2327, 0.4154, 0.4386], ["Si", 0.518, 0.5061, 0.4282], ["Si", 0.4091, 0.8055, 0.429], ["Si", 0.7017, 0.8976, 0.4297], ["Si", 0.5826, 0.1916, 0.4322], ["Si", 0.871, 0.2829, 0.4362], ["Si", 0.746, 0.5913, 0.4298], ["Si", 0.1126, 0.7118, 0.4337], ["C", 0.2498, 0.2546, 0.401], ["C", 0.3494, 0.9537, 0.3949], ["C", 0.4498, 0.6532, 0.3938], ["C", 0.5442, 0.344, 0.3953], ["C", 0.6466, 0.0487, 0.3956], ["C", 0.748, 0.7492, 0.3937], ["C", 0.8478, 0.4469, 0.4013], ["C", 0.9444, 0.1511, 0.3969], ["C", 0.0458, 0.8506, 0.3967], ["C", 0.1529, 0.5518, 0.4001], ["Si", 0.098, 0.2034, 0.3625], ["Si", 0.1988, 0.9004, 0.3604], ["Si", 0.299, 0.6009, 0.3606], ["Si", 0.3961, 0.2994, 0.3607], ["Si", 0.4988, 0.0005, 0.3596], ["Si", 0.5985, 0.7019, 0.3585], ["Si", 0.6984, 0.3957, 0.361], ["Si", 0.7977, 0.0994, 0.3602], ["Si", 0.8993, 0.798, 0.3602], ["Si", 0.9997, 0.499, 0.3637], ["C", 0.15, 0.05, 0.3244], ["C", 0.45, 0.15, 0.3244], ["C", 0.35, 0.45, 0.3244], ["C", 0.65, 0.55, 0.3244], ["C", 0.55, 0.85, 0.3244], ["C", 0.85, 0.95, 0.3244], ["C", 0.75, 0.25, 0.3244], ["C", 0.05, 0.35, 0.3244], ["C", 0.95, 0.65, 0.3244], ["C", 0.25, 0.75, 0.3244], ["Si", 0.0, 0.0, 0.2884], ["Si", 0.3, 0.1, 0.2884], ["Si", 0.2, 0.4, 0.2884], ["Si", 0.5, 0.5, 0.2884], ["Si", 0.4, 0.8, 0.2884], ["Si", 0.7, 0.9, 0.2884], ["Si", 0.6, 0.2, 0.2884], ["Si", 0.9, 0.3, 0.2884], ["Si", 0.8, 0.6, 0.2884], ["Si", 0.1, 0.7, 0.2884], ["C", 0.25, 0.25, 0.2523], ["C", 0.35, 0.95, 0.2523], ["C", 0.45, 0.65, 0.2523], ["C", 0.55, 0.35, 0.2523], ["C", 0.65, 0.05, 0.2523], ["C", 0.75, 0.75, 0.2523], ["C", 0.85, 0.45, 0.2523], ["C", 0.95, 0.15, 0.2523], ["C", 0.05, 0.85, 0.2523], ["C", 0.15, 0.55, 0.2523], ["Si", 0.1, 0.2, 0.2163], ["Si", 0.2, 0.9, 0.2163], ["Si", 0.3, 0.6, 0.2163], ["Si", 0.4, 0.3, 0.2163], ["Si", 0.5, 1.0, 0.2163], ["Si", 0.6, 0.7, 0.2163], ["Si", 0.7, 0.4, 0.2163], ["Si", 0.8, 0.1, 0.2163], ["Si", 0.9, 0.8, 0.2163], ["Si", 1.0, 0.5, 0.2163], ["C", 0.15, 0.05, 0.1802], ["C", 0.45, 0.15, 0.1802], ["C", 0.35, 0.45, 0.1802], ["C", 0.65, 0.55, 0.1802], ["C", 0.55, 0.85, 0.1802], ["C", 0.85, 0.95, 0.1802], ["C", 0.75, 0.25, 0.1802], ["C", 0.05, 0.35, 0.1802], ["C", 0.95, 0.65, 0.1802], ["C", 0.25, 0.75, 0.1802], ["Si", 0.0, 0.0, 0.1442], ["Si", 0.3, 0.1, 0.1442], ["Si", 0.2, 0.4, 0.1442], ["Si", 0.5, 0.5, 0.1442], ["Si", 0.4, 0.8, 0.1442], ["Si", 0.7, 0.9, 0.1442], ["Si", 0.6, 0.2, 0.1442], ["Si", 0.9, 0.3, 0.1442], ["Si", 0.8, 0.6, 0.1442], ["Si", 0.1, 0.7, 0.1442], ["C", 0.25, 0.25, 0.1081], ["C", 0.35, 0.95, 0.1081], ["C", 0.45, 0.65, 0.1081], ["C", 0.55, 0.35, 0.1081], ["C", 0.65, 0.05, 0.1081], ["C", 0.75, 0.75, 0.1081], ["C", 0.85, 0.45, 0.1081], ["C", 0.95, 0.15, 0.1081], ["C", 0.05, 0.85, 0.1081], ["C", 0.15, 0.55, 0.1081], ["Si", 0.1018, 0.2002, 0.0727], ["Si", 0.2017, 0.9002, 0.0732], ["Si", 0.3009, 0.601, 0.0722], ["Si", 0.4007, 0.298, 0.0721], ["Si", 0.501, 0.9978, 0.0722], ["Si", 0.6009, 0.6976, 0.0709], ["Si", 0.7006, 0.3987, 0.0713], ["Si", 0.8002, 0.0997, 0.0719], ["Si", 0.9001, 0.7988, 0.0719], ["Si", 0.0002, 0.5007, 0.0728], ["C", 0.1555, 0.0499, 0.0373], ["C", 0.4526, 0.1466, 0.0355], ["C", 0.3528, 0.4482, 0.0361], ["C", 0.6536, 0.5453, 0.0329], ["C", 0.5506, 0.849, 0.0349], ["C", 0.8528, 0.9507, 0.036], ["C", 0.7513, 0.2495, 0.0348], ["C", 0.0526, 0.3526, 0.0374], ["C", 0.9486, 0.6463, 0.0357], ["C", 0.2515, 0.7538, 0.0371], ["Si", 0.0063, 0.9999, 0.0023], ["Si", 0.3045, 0.0929, 0.0011], ["Si", 0.1981, 0.4099, 0.0025], ["Si", 0.5006, 0.4996, 0.9989], ["Si", 0.3998, 0.8024, 0.9995], ["Si", 0.705, 0.8962, 0.0008], ["Si", 0.603, 0.1935, 0.9992], ["Si", 0.9056, 0.2994, 0.0014], ["Si", 0.8061, 0.5946, 0.9962], ["Si", 0.099, 0.7036, 0.0033], ["O", 0.8105, 0.3161, 0.8129], ["O", 0.8105, 0.8044, 0.689], ["O", 0.6567, 0.0617, 0.522], ["Si", 0.8173, 0.4624, 0.6888], ["Si", 0.8268, 0.4785, 0.8265], ["Si", 0.4474, 0.0951, 0.8617], ["N", 0.5357, 0.8122, 0.6828], ["N", 0.3072, 0.1967, 0.7243], ["Si", 0.1142, 0.1962, 0.9339], ["O", 0.761, 0.6729, 0.4768], ["N", 0.5729, 0.2542, 0.7418], ["N", 0.6975, 0.8733, 0.8238], ["Si", 0.1618, 0.8046, 0.6017], ["Si", 0.1314, 0.2288, 0.7329], ["N", 0.1719, 0.6451, 0.7609], ["N", 0.3425, 0.4718, 0.9099], ["N", 0.3919, 0.4638, 0.4654], ["Si", 0.3422, 0.8967, 0.8116], ["O", 0.6713, 0.7181, 0.7518], ["N", 0.3369, 0.9493, 0.9659], ["N", 0.9065, 0.5707, 0.7232], ["O", 0.2359, 0.7507, 0.9132], ["N", 0.9833, 0.1593, 0.9746], ["N", 0.3079, 0.6512, 0.537], ["Si", 0.2986, 0.2299, 0.5752], ["O", 0.0657, 0.1231, 0.6968], ["O", 0.0598, 0.2136, 0.7812], ["Si", 0.9272, 0.0539, 0.8899], ["Si", 0.0993, 0.8088, 0.7604], ["Si", 0.9688, 0.5286, 0.5998], ["O", 0.1076, 0.3922, 0.7253], ["O", 0.1461, 0.0459, 0.4569], ["N", 0.4423, 0.5472, 0.7379], ["Si", 0.4013, 0.3189, 0.931], ["N", 0.2585, 0.2474, 0.9679], ["N", 0.0375, 0.7038, 0.487], ["Si", 0.3119, 0.4853, 0.5167], ["Si", 0.8339, 0.7252, 0.7356], ["Si", 0.905, 0.1835, 0.7995], ["N", 0.9217, 0.0479, 0.8348], ["O", 0.4297, 0.1409, 0.5599], ["N", 0.845, 0.962, 0.4616], ["Si", 0.3752, 0.1974, 0.6678], ["Si", 0.9216, 0.3747, 0.9107], ["Si", 0.7272, 0.7581, 0.5795], ["N", 0.2921, 0.4506, 0.8164], ["N", 0.1938, 0.9158, 0.7888], ["N", 0.4447, 0.1253, 0.4672], ["O", 0.596, 0.76, 0.8843], ["O", 0.7232, 0.8835, 0.6158], ["N", 0.5356, 0.3383, 0.9675], ["N", 0.1643, 0.4245, 0.4915], ["O", 0.2717, 0.9368, 0.6879], ["Si", 0.674, 0.9138, 0.8796], ["Si", 0.26, 0.3857, 0.8659], ["O", 0.0208, 0.4006, 0.568], ["O", 0.5557, 0.8484, 0.4537], ["Si", 0.6038, 0.7226, 0.8293], ["N", 0.1434, 0.8733, 0.5486], ["N", 0.8094, 0.0855, 0.7637], ["O", 0.966, 0.2576, 0.4806], ["O", 0.7932, 0.8365, 0.5356], ["Si", 0.8351, 0.9408, 0.7981], ["Si", 0.4331, 0.1716, 0.7618], ["N", 0.5883, 0.0588, 0.8875], ["Si", 0.8857, 0.6507, 0.5114], ["Si", 0.0472, 0.5225, 0.754], ["Si", 0.0122, 0.3818, 0.5139], ["Si", 0.806, 0.9915, 0.5163], ["N", 0.429, 0.7357, 0.8082], ["N", 0.5769, 0.6832, 0.5765], ["O", 0.6885, 0.574, 0.8214], ["O", 0.7532, 0.7477, 0.9761], ["O", 0.8245, 0.9319, 0.9067], ["Si", 0.6907, 0.8966, 0.6684], ["Si", 0.3306, 0.5884, 0.7836], ["O", 0.7017, 0.0557, 0.6844], ["O", 0.9223, 0.0617, 0.5473], ["N", 0.0962, 0.3367, 0.8985], ["O", 0.0562, 0.8479, 0.7086], ["N", 0.6507, 0.518, 0.6914], ["Si", 0.4902, 0.0506, 0.5192], ["N", 0.8677, 0.4356, 0.9649], ["N", 0.8587, 0.6351, 0.5707], ["O", 0.3348, 0.3836, 0.5588], ["O", 0.8901, 0.4588, 0.6408], ["O", 0.2667, 0.2248, 0.6284], ["N", 0.0807, 0.9544, 0.6226], ["O", 0.6549, 0.0445, 0.9775], ["O", 0.8552, 0.4877, 0.8792], ["Si", 0.1918, 0.7585, 0.5098], ["N", 0.4363, 0.6492, 0.971], ["O", 0.3372, 0.9504, 0.8692], ["N", 0.0839, 0.6527, 0.6099], ["N", 0.3384, 0.8116, 0.612], ["O", 0.719, 0.249, 0.4575], ["Si", 0.7266, 0.1692, 0.7231], ["O", 0.44, 0.8948, 0.5311], ["Si", 0.0711, 0.0216, 0.5683], ["Si", 0.2441, 0.9189, 0.9162], ["Si", 0.5641, 0.6604, 0.7141], ["O", 0.4581, 0.0586, 0.6527], ["O", 0.8697, 0.2131, 0.9017], ["Si", 0.401, 0.8973, 0.6575], ["O", 0.1608, 0.1579, 0.5554], ["O", 0.0498, 0.8493, 0.9785], ["O", 0.8142, 0.301, 0.7054], ["O", 0.8876, 0.484, 0.5023], ["O", 0.4655, 0.336, 0.6673], ["N", 0.4318, 0.0631, 0.8044], ["N", 0.9242, 0.8053, 0.7764], ["Si", 0.5264, 0.4092, 0.7115], ["Si", 0.2948, 0.6122, 0.938], ["N", 0.3647, 0.2369, 0.8818], ["Si", 0.1096, 0.9716, 0.678], ["Si", 0.428, 0.756, 0.564], ["N", 0.264, 0.7716, 0.4585], ["N", 0.1062, 0.0344, 0.9104], ["O", 0.9733, 0.5103, 0.803], ["N", 0.1599, 0.5617, 0.9728]]}, "definitions": "The barrier for holes is the channel's valence edge less the insulator's, and that for electrons is the insulator's conduction edge less the channel's. By our own rule, the glass's valence edge passes over one filled level for every 20 anions, which in oxides usually puts it 0.2 to 0.7 eV under the highest, and with nitrogen can put it further. Its conduction edge passes over up to as many empty levels that are spread over fewer than ten atoms.", "run_times": ["r²SCAN and HSE06 on the channel's crystal in our DFT code (8 atoms): 9 s on 16 vCPUs (AMD EPYC).", "melt, quench and vibrations of the glass with PET-MAD, 6 runs (125 atoms): 1,807 to 3,124 s each on 4 vCPUs (AMD EPYC).", "r²SCAN relaxation of the glass in our DFT code, 5 runs (125 atoms): 89 to 434 s each on 16 vCPUs (AMD EPYC).", "levels of the glass in our DFT code, once with HSE06 and twice with dielectric-dependent PBE0, 5 runs (125 atoms): 281 to 481 s each on 16 vCPUs (AMD EPYC, Intel Xeon).", "r²SCAN relaxation of the glass in our DFT code, with no result: 279 s on 16 vCPUs (AMD EPYC).", "melt and quench of the insulator on the channel with PET-MAD, 10 runs (250 atoms): 589 to 2,887 s each on 16 vCPUs (AMD EPYC, Intel Xeon).", "r²SCAN relaxation of the stack in our DFT code, 10 runs (250 atoms): 67 to 218 s each on 16 vCPUs (AMD EPYC, Intel Xeon)."]}